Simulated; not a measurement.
{"formula": "AgCuZnSiTe4", "space_group": "I-4", "property": "point defect", "of": {"defect": "N on Te's site"}, "method": {"name": "HSE06 supercell at one k-point, with the atoms held where r²SCAN+rVV10 left them after a search in PBEsol, and corrected for its size", "program": "VASP 6.6.1, with our DFT code for the band gap and the permittivities, and pydefect 0.10.1 for the correction", "known_error": "Only two deep acceptors' levels were checked, which were 0.06 and 0.13 eV deeper than measured."}, "notes": ["Only the nearest neighbours are listed, so longer bonds may be left out.", "A shallow level's depth isn't the hybrid's own, since the model takes its mass and permittivity from the study in r²SCAN.", "The remaining notes are on the crystal's structure and ground state.", "The ground state's two gaps alone don't show whether spin–orbit coupling has inverted the bands.", "r²SCAN+rVV10 puts Cu's and Ag's filled d levels too high, so such a compound's gap is typically 0.6 to 1.1 eV too narrow, and can close.", "With spin–orbit coupling a gap in r²SCAN+rVV10 is usually too narrow, unless the bands are inverted, so it needn't be nearer the real one than the gap without."], "caution": "Some of these results are doubtful; see the notes after them.", "structure": {"cell": {"a": 6.038, "c": 12.176}, "sites": [["Ag", "2a", 0, 0, 0], ["Cu", "2b", 0, 0, 0.5], ["Zn", "2c", 0, 0.5, 0.25], ["Si", "2d", 0, 0.5, 0.75], ["Te", "8g", 0.228, 0.2461, 0.6266]], "relaxed_in": "r²SCAN+rVV10", "starting_structure": "a calculated one from the Open Quantum Materials Database"}, "values": {"host_band_gap_eV": 0.98, "stable_charges": [0, -1], "transition_levels": [{"charges": "0/-1", "above_valence_band_eV": 0.04, "below_conduction_band_eV": 0.94, "kind": "shallow acceptor"}]}, "ground_state": {"method": "r²SCAN+rVV10", "program": "our DFT code", "energy_above_hull_meV_per_atom": 28, "magnetic_order": "none"}, "notes_on_the_results": {"notes": ["Charges from +1 to −1 were calculated, in a supercell of 48 atoms whose images lie 11.3 Å apart. There, at one mean-value k-point, away from Γ, VASP relaxed ten defect structures with PBEsol, and then, with r²SCAN+rVV10, the best at each charge that the defect held. A relaxation stops, often at its first step in the second functional, once it is predicted to gain under 4 meV more in the first or 8 meV in the second, and that gain is counted. One that runs out of steps may have up to 50 meV left. The size correction (after Kumagai and Oba) uses a static permittivity of 11.1 to 11.9 by axis, from our DFT code's perturbation theory with r²SCAN. That functional gives this crystal a direct gap of only 0.48 eV, so the permittivity is a rough one, from a coarse k-mesh that avoids the points of high symmetry.", "VASP then ran HSE06 on two of the defect's structures and on the perfect cell, with the atoms held. Those are the states that were stable in r²SCAN or might become so, and the hybrid hasn't tested any other charge. The valence-band top is the perfect cell's highest level, moved by r²SCAN's step from its k-point to the true top, and the gap of 1.0 eV is HSE06's by our DFT code. These values leave out spin–orbit coupling, which narrows the ground state's gap by 0.17 eV.", "As the Fermi level rises through the gap, the defect's charge goes from 0 to −1. (0/−1) is shallow: no deeper state of its hole was found, and a hydrogen-like model with a calculated band mass of 0.4 free-electron masses binds it by roughly 0.04 eV. No positive state was found to be stable in the gap.", "Counting from the valence-band top, the study from r²SCAN+rVV10's energies, in the same gap, has (0/−1) shallow, about 0.04 eV from the valence-band top by a hydrogen-like model.", "At a charge of −1, it has 1 Si at 1.70 Å, 1 Cu at 1.96 Å, 1 Zn at 1.99 Å and 1 Ag at 2.28 Å, where Te had 1 Cu at 2.55 Å, 1 Si at 2.55 Å, 1 Zn at 2.68 Å and 1 Ag at 2.72 Å, and lies 0.4 Å off the site, and one Cu atom has moved 0.9 Å towards the defect's site."]}, "run_times": {"this_property": ["Our DFT code, r²SCAN single point, 2 runs (8 atoms): 7 s (4×4×4 k-mesh) and 31 s (200 k-points) on 4 vCPUs (Intel Xeon).", "Our DFT code, r²SCAN single point with band energies, 3 runs (8 atoms): from 6 s (5×5×5 k-mesh, bands at 3 k-points) to 46 s (5×5×5 k-mesh, bands at 97 k-points) on 4 vCPUs, summing to 63 s.", "Our DFT code, HSE06 single point with band energies (8 atoms, 75 k-points, bands at 2 k-points): 2.1 min on 16 vCPUs (AMD EPYC).", "Our DFT code, HSE06 single point (8 atoms, 75 k-points): 58 s on 16 vCPUs (AMD EPYC).", "Our DFT code, r²SCAN DFPT permittivity and Born charges with their ground state (8 atoms, 4×4×4 k-mesh): 3.7 min on 16 vCPUs (AMD EPYC).", "Our DFT code, r²SCAN DFPT Γ-point phonons with their ground state (8 atoms, 4×4×4 k-mesh): 13 min on 16 vCPUs (AMD EPYC).", "pydefect, finite-size charge corrections, 11 runs: 2 s each on 4 vCPUs (AMD EPYC), summing to 22 s.", "Its runs, timed or not, include those on the perfect crystal, and the semilocal search for the defect's structures."]}}